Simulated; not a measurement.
{"material": "amorphous SiO₂/largely crystalline HfO₂ with an oxide layer of 75% P and 25% Ga", "family": "dipole layers between amorphous silica and largely crystalline hafnia", "design": {"dopant": "P", "codopant": "Ga", "share": 25}, "added_cations_1e14_per_cm2": {"Ga": 1.81, "P": 5.44}, "method": "Learned potentials made this structure. NEP89 quenched the two films, and PET-MAD relaxed them, and then, with every mass set to 25 u, melted the middle of the stack at 5000 K, held it at 3200 K for 4.5 ps, cooled it to 1400 K in 9 ps and then to 100 K, and relaxed it. r²SCAN at 500 eV (PAW, Γ point, dipole correction) then relaxed it for up to 12 steps, towards 0.12 eV/Å. Atoms tagged 0 stayed where the potentials put them, and those tagged 2 moved as one body. The undoped stacks' and crystalline oxides' values were calculated beforehand in the DFT code, with the same PAW files. A threshold shift is the vacuum step of a blank, which is the same stack with a layer of HfO₂, less this stack's. In trials with P alone, no chain of bonds joined the silica to the hafnia in 3 of 16 cells. The shift of such a cell is that of two separate faces with the oxide between them, and not of a bonded gate stack.", "check_against_measurements": "This method missed its check: for six elements, differences between mean shifts were 0.32 V off, where 0.25 was allowed and predicting no change gives 0.44. That supports a large change's direction, and not its size. The other quantities are unchecked. No measured shift was compared for Ga. No measured shift was compared for P.", "limits": "There is no silicon channel, gate metal or fixed charge, and the layer was put at the interface by hand. The potentials have no explicit long-range electrostatics. PET-MAD's energies favour large dipoles more than r²SCAN's do, so it probably exaggerates differences between layers. The slab's free faces can set its gap. The melt's height is fixed by an assumed volume for each oxide, which the added thickness mostly repeats.", "note": "This is one small glass. Its step scatters from glass to glass by 0.6 to 1.2 V, depending on the layer, so only the mean of many is a prediction. A state's shares are as the DFT code divides it among the atoms, and another division would give other shares.", "zero_of_the_shifts": "The blank only adds HfO₂ to HfO₂, which should shift nothing, yet its vacuum step lies 0.26 ± 0.05 V from that of the stack with no layer, for an unknown cause. So the zero of these shifts is unsure by about that much, and those from the blank were mostly more negative than the measured ones.", "threshold_shift_of_all_cells_V": {"mean": -0.287, "standard_error": 0.1, "cells": 124, "mean_from_the_stack_with_no_layer": -0.021}, "r2SCAN": {"vacuum_step_hafnia_less_silica_eV": -1.983, "slab_gap_eV": 3.939, "highest_filled_state_shares": {"O": 0.95, "Si": 0.0, "Hf": 0.05, "P": 0.0, "Ga": 0.0}, "lowest_empty_state_shares": {"O": 0.42, "Si": 0.0, "Hf": 0.58, "P": 0.0, "Ga": 0.0}, "threshold_shift_V": 0.308, "largest_force_left_eV_per_angstrom": 0.103, "dopants": {"Ga": {"effective_coordination_number": 3.96, "oxygen_bond_angstrom": 1.833, "share_of_its_oxygens_on_Si": 0.5, "share_of_its_oxygens_on_Hf": 0.0}, "P": {"effective_coordination_number": 3.98, "oxygen_bond_angstrom": 1.536, "share_of_its_oxygens_on_Si": 0.25, "share_of_its_oxygens_on_Hf": 0.58}}, "Si_O_Si_bridges": 41, "oxygens_on_one_Si": 14, "O_O_bonds": 0}, "structure_from_the_learned_potentials": {"cell_angstrom": [10.5, 10.5, 30.0], "elements": "O O O Si O O O Si Si Si O O O O Si O O O O O O O O O O Si Si O O O Si Si O Si O O Si O O O Si Si Si O Si O O Si O O O O O O O O Si O Si O O Si Si O Si O Si Si O Si O O O Hf O O Hf O O Hf O O O Hf O O Hf Hf Hf O O Hf Hf O O O Hf Hf O O O O O O O Hf O Hf Hf Hf O O O O O O O Hf O O Hf O O Hf O Hf O O O Hf Hf O Hf O O O O O O O O Hf Hf O O P O O O O P O O O O P O O O Ga O O O P O O P Ga O P", "tags": "10011101101011011000001010011010111000100000101001110010001011000011011122122111111212222111221121222212211112121222111122112111111121211222212111111111111111111111111111", "positions_angstrom": [[7.387, 10.306, 11.977], [8.244, 7.063, 5.156], [1.873, 1.411, 6.975], [0.935, 1.994, 15.188], [2.155, 2.793, 15.874], [2.428, 6.404, 10.143], [1.326, 9.439, 7.244], [7.13, 6.386, 10.85], [9.775, 2.542, 9.669], [7.905, 9.722, 8.451], [8.54, 1.939, 13.102], [9.821, 8.393, 6.434], [2.738, 8.553, 11.976], [0.861, 2.151, 13.546], [4.308, 3.884, 6.364], [2.303, 0.668, 11.783], [5.091, 3.531, 10.441], [9.495, 9.501, 8.781], [7.973, 9.884, 5.24], [5.726, 4.216, 5.641], [7.394, 2.097, 5.508], [3.8, 10.243, 7.469], [10.124, 0.274, 12.056], [7.485, 3.846, 7.557], [6.549, 7.894, 11.037], [7.238, 3.66, 5.944], [0.405, 1.994, 6.724], [0.461, 2.384, 10.821], [6.343, 5.471, 11.894], [1.698, 5.361, 7.711], [3.224, 8.259, 13.475], [2.68, 9.256, 8.092], [2.524, 3.887, 10.001], [3.112, 9.897, 11.13], [8.59, 1.632, 10.382], [7.784, 0.582, 7.57], [1.443, 4.853, 6.18], [3.001, 4.612, 5.67], [5.722, 0.988, 14.171], [8.394, 4.509, 5.166], [8.338, 4.94, 8.415], [3.43, 1.327, 7.364], [1.965, 6.646, 8.65], [0.536, 7.417, 8.707], [6.314, 9.5, 11.013], [4.382, 4.26, 7.968], [9.286, 4.096, 9.464], [0.031, 8.687, 7.837], [7.431, 8.528, 7.412], [2.512, 9.694, 9.648], [4.762, 9.992, 11.203], [4.831, 8.21, 13.678], [0.649, 3.451, 6.087], [0.347, 5.81, 5.377], [6.788, 9.922, 9.546], [4.195, 2.248, 6.277], [9.213, 5.822, 5.692], [9.158, 5.789, 7.319], [8.27, 3.462, 13.558], [9.852, 1.128, 5.844], [3.207, 5.125, 12.255], [0.858, 1.367, 12.069], [8.248, 0.815, 6.016], [3.086, 7.684, 8.031], [8.273, 8.459, 5.997], [10.147, 2.132, 8.12], [2.193, 5.096, 11.042], [3.967, 3.428, 9.33], [3.798, 1.894, 8.837], [8.612, 0.878, 11.85], [9.881, 6.433, 13.353], [7.304, 5.858, 9.309], [9.232, 1.021, 22.568], [5.308, 9.858, 23.269], [4.916, 6.214, 20.994], [4.034, 2.715, 24.467], [5.507, 6.179, 22.957], [5.995, 0.768, 18.933], [9.603, 7.954, 22.202], [4.336, 4.479, 20.169], [2.609, 3.608, 19.96], [0.336, 10.171, 20.485], [2.786, 9.776, 20.435], [2.927, 7.741, 24.213], [8.185, 10.088, 20.392], [1.14, 4.391, 22.774], [5.401, 2.645, 22.926], [7.861, 0.979, 24.105], [0.47, 6.388, 22.756], [3.331, 1.346, 18.729], [5.189, 2.61, 20.732], [4.283, 0.83, 20.318], [2.687, 4.394, 24.076], [3.488, 9.696, 24.662], [8.954, 3.835, 22.336], [7.369, 6.665, 21.909], [0.069, 2.59, 23.034], [9.236, 1.255, 20.256], [6.107, 8.127, 23.758], [6.956, 5.966, 24.454], [3.894, 4.298, 22.431], [6.422, 4.364, 22.55], [3.925, 0.524, 16.238], [8.821, 9.5, 24.067], [1.233, 8.336, 23.304], [5.065, 9.696, 15.028], [1.926, 6.149, 21.211], [3.367, 7.469, 20.506], [7.962, 4.996, 20.944], [8.082, 7.6, 23.628], [1.456, 7.882, 16.249], [9.23, 2.648, 24.586], [3.472, 6.016, 18.976], [1.556, 2.724, 24.639], [1.658, 6.15, 24.518], [1.211, 0.732, 23.098], [5.361, 9.685, 21.083], [6.574, 9.422, 19.48], [8.772, 4.271, 14.826], [4.871, 8.188, 19.035], [10.319, 9.829, 22.505], [3.961, 7.768, 22.555], [0.234, 2.551, 20.932], [3.671, 2.339, 17.032], [6.245, 0.036, 24.844], [4.496, 6.906, 17.487], [10.45, 3.836, 18.345], [10.144, 2.584, 16.102], [1.451, 8.015, 19.568], [0.873, 4.352, 20.233], [6.61, 2.884, 18.743], [6.351, 6.615, 16.759], [7.994, 4.292, 23.952], [8.685, 7.162, 16.057], [6.524, 0.917, 22.54], [9.821, 5.612, 20.703], [7.976, 2.756, 20.216], [6.755, 2.731, 24.435], [9.386, 6.024, 23.964], [3.911, 0.919, 22.591], [4.112, 6.007, 24.476], [2.253, 9.755, 16.355], [2.787, 1.115, 24.237], [9.665, 1.449, 18.299], [4.4, 2.987, 13.274], [1.472, 9.522, 19.615], [6.563, 4.754, 19.521], [5.198, 2.877, 15.711], [8.914, 4.306, 12.283], [8.806, 6.492, 11.176], [7.387, 7.758, 16.608], [0.784, 5.603, 15.556], [1.431, 10.114, 18.228], [6.833, 8.87, 15.689], [7.605, 8.387, 17.994], [9.7, 5.634, 12.081], [2.95, 9.59, 14.378], [3.148, 5.972, 16.209], [4.794, 3.601, 18.203], [9.534, 5.874, 15.082], [4.087, 8.557, 16.493], [6.662, 3.393, 13.784], [2.328, 7.01, 14.084], [1.933, 6.602, 15.548], [8.139, 3.185, 17.433], [0.922, 0.441, 15.564], [9.638, 2.802, 17.544], [4.866, 4.363, 12.028], [0.565, 5.25, 11.481], [5.455, 2.503, 14.253]]}, "structure_after_r2SCAN": {"cell_angstrom": [10.5, 10.5, 30.0], "elements": "O O O Si O O O Si Si Si O O O O Si O O O O O O O O O O Si Si O O O Si Si O Si O O Si O O O Si Si Si O Si O O Si O O O O O O O O Si O Si O O Si Si O Si O Si Si O Si O O O Hf O O Hf O O Hf O O O Hf O O Hf Hf Hf O O Hf Hf O O O Hf Hf O O O O O O O Hf O Hf Hf Hf O O O O O O O Hf O O Hf O O Hf O Hf O O O Hf Hf O Hf O O O O O O O O Hf Hf O O P O O O O P O O O O P O O O Ga O O O P O O P Ga O P", "tags": "10011101101011011000001010011010111000100000101001110010001011000011011122122111111212222111221121222212211112121222111122112111111121211222212111111111111111111111111111", "positions_angstrom": [[7.565, 10.241, 11.994], [8.244, 7.063, 5.156], [1.873, 1.411, 6.975], [1.304, 1.899, 15.127], [2.555, 2.64, 15.829], [2.468, 6.403, 10.13], [1.326, 9.439, 7.244], [7.267, 6.356, 10.881], [9.834, 2.54, 9.677], [7.905, 9.722, 8.451], [8.78, 1.825, 13.17], [9.821, 8.393, 6.434], [2.912, 8.468, 11.967], [1.115, 2.096, 13.502], [4.308, 3.884, 6.364], [2.467, 0.616, 11.77], [5.215, 3.5, 10.394], [9.495, 9.501, 8.781], [7.973, 9.884, 5.24], [5.726, 4.216, 5.641], [7.394, 2.097, 5.508], [3.8, 10.243, 7.469], [10.308, 0.215, 12.018], [7.485, 3.846, 7.557], [6.734, 7.872, 11.083], [7.238, 3.66, 5.944], [0.405, 1.994, 6.724], [0.577, 2.341, 10.778], [6.487, 5.424, 11.907], [1.698, 5.361, 7.711], [3.494, 8.136, 13.423], [2.68, 9.256, 8.092], [2.63, 3.87, 10.019], [3.249, 9.831, 11.129], [8.689, 1.618, 10.44], [7.784, 0.582, 7.57], [1.443, 4.853, 6.18], [3.001, 4.612, 5.67], [5.926, 0.885, 14.049], [8.394, 4.509, 5.166], [8.338, 4.94, 8.415], [3.43, 1.327, 7.364], [1.965, 6.646, 8.65], [0.536, 7.417, 8.707], [6.45, 9.465, 11.056], [4.382, 4.26, 7.968], [9.3, 4.083, 9.463], [0.031, 8.687, 7.837], [7.431, 8.528, 7.412], [2.596, 9.654, 9.667], [4.894, 9.938, 11.252], [5.105, 8.091, 13.604], [0.649, 3.451, 6.087], [0.347, 5.81, 5.377], [6.828, 9.917, 9.576], [4.195, 2.248, 6.277], [9.213, 5.822, 5.692], [9.158, 5.789, 7.319], [8.482, 3.356, 13.567], [9.852, 1.128, 5.844], [3.387, 5.128, 12.212], [1.026, 1.326, 12.017], [8.248, 0.815, 6.016], [3.086, 7.684, 8.031], [8.273, 8.459, 5.997], [10.147, 2.132, 8.12], [2.331, 5.09, 11.034], [4.048, 3.408, 9.325], [3.798, 1.894, 8.837], [8.788, 0.814, 11.874], [10.082, 6.327, 13.343], [7.359, 5.88, 9.324], [9.787, 0.818, 22.536], [5.863, 9.655, 23.237], [5.478, 6.038, 20.953], [4.589, 2.512, 24.435], [6.062, 5.975, 22.924], [6.522, 0.551, 18.917], [10.156, 7.757, 22.167], [4.88, 4.309, 20.118], [3.142, 3.456, 19.854], [0.889, 9.959, 20.468], [3.327, 9.577, 20.414], [3.483, 7.538, 24.181], [8.75, 9.899, 20.326], [1.695, 4.188, 22.742], [5.956, 2.442, 22.894], [8.416, 0.775, 24.073], [1.025, 6.184, 22.724], [3.865, 1.169, 18.726], [5.726, 2.41, 20.694], [4.819, 0.625, 20.282], [3.242, 4.191, 24.044], [4.044, 9.493, 24.63], [9.513, 3.632, 22.309], [7.934, 6.442, 21.88], [0.624, 2.386, 23.001], [9.806, 1.066, 20.204], [6.662, 7.924, 23.726], [7.511, 5.763, 24.422], [4.449, 4.095, 22.399], [6.977, 4.161, 22.518], [4.257, 0.389, 16.203], [9.377, 9.296, 24.035], [1.788, 8.133, 23.272], [5.368, 9.582, 14.96], [2.485, 5.977, 21.188], [3.94, 7.3, 20.472], [8.513, 4.773, 20.909], [8.638, 7.397, 23.596], [1.759, 7.761, 16.232], [9.785, 2.445, 24.554], [4.017, 5.846, 18.942], [2.112, 2.521, 24.607], [2.213, 5.946, 24.486], [1.767, 0.529, 23.066], [5.905, 9.45, 21.061], [7.119, 9.227, 19.464], [8.966, 4.157, 14.85], [5.364, 8.038, 18.95], [10.874, 9.625, 22.473], [4.516, 7.565, 22.523], [0.801, 2.35, 20.898], [4.068, 2.202, 17.018], [6.8, -0.168, 24.812], [4.894, 6.791, 17.403], [10.944, 3.686, 18.315], [10.548, 2.531, 16.047], [2.018, 7.828, 19.486], [1.41, 4.162, 20.193], [7.1, 2.66, 18.759], [6.746, 6.532, 16.677], [8.549, 4.089, 23.92], [9.055, 7.117, 15.92], [7.08, 0.714, 22.508], [10.367, 5.406, 20.686], [8.524, 2.538, 20.198], [7.31, 2.528, 24.403], [9.941, 5.821, 23.932], [4.466, 0.716, 22.559], [4.668, 5.803, 24.444], [2.569, 9.63, 16.295], [3.342, 0.911, 24.205], [10.208, 1.297, 18.239], [4.583, 2.904, 13.224], [2.02, 9.329, 19.583], [7.073, 4.529, 19.532], [5.496, 2.748, 15.626], [9.097, 4.205, 12.29], [8.947, 6.4, 11.188], [7.768, 7.687, 16.504], [1.091, 5.473, 15.519], [1.946, 9.976, 18.225], [7.155, 8.792, 15.616], [8.055, 8.304, 17.879], [9.857, 5.542, 12.074], [3.258, 9.467, 14.34], [3.449, 5.851, 16.209], [5.324, 3.391, 18.156], [9.833, 5.716, 15.058], [4.41, 8.428, 16.439], [6.864, 3.29, 13.653], [2.628, 6.892, 14.075], [2.238, 6.479, 15.536], [8.616, 3.026, 17.461], [1.26, 0.346, 15.515], [10.115, 2.664, 17.517], [5.023, 4.309, 11.996], [0.706, 5.152, 11.462], [5.672, 2.398, 14.151]]}, "run_times": ["melt and quench of 2 cells with the learned potential PET-MAD, 64 runs (170 atoms): 2,056 to 5,456 s each on 4 vCPUs (AMD EPYC, Intel Xeon).", "r²SCAN relaxation, 127 runs (170 atoms): 117 to 1,226 s each on 16 vCPUs (AMD EPYC, Intel Xeon).", "HSE06 single point, 4 runs (170 atoms): 515 to 1,251 s each on 16 vCPUs (AMD EPYC, Intel Xeon)."]}